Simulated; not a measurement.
{"formula": "Fe2CoAl", "space_group": "Pmmm", "property": "orbital make-up of the electronic states", "method": {"name": "r²SCAN, with Löwdin's projections of the states", "program": "our DFT code", "known_error": "In our tests on 61 crystals, our DFT code and VASP agreed within 0.05 eV on a centre and 1 point on a share nine times in ten, but another choice of orbitals often changes a share by 10 to 60% of itself, and typically moves a centre by 0.1 eV, or by 0.3 for an early metal's d and 0.7 for a metal's p."}, "notes": ["Our DFT code projects the states on free atoms' orbitals, made orthogonal by Löwdin's method, and our own script averages over energy, so counts and shares are approximate.", "A shell's centre is the mean energy of the middle 80% of its filled states, over all its element's atoms, and its marks are the means around their 10% and 90% points. Its count includes its share of the bonds, so a formally empty shell has one too.", "Energies are from the Fermi level, and states are counted down to −12 eV, or −17 for Al 3p. A shell may have gaps between its marks, so its centre is a mean and needn't be a level. Weight in a distant band can pull a mark far out, and the centre too.", "Densities of states are of both spins, and are converged to about 5%, except beside narrow peaks and in dips. Those at the Fermi level are averaged over about 0.1 eV, so beside a steep edge they take in its tail.", "The rest of the states lies in shells that aren't named, such as most elements' outer s, or in no orbital, as between the atoms. Most metals' empty p shells aren't projected on, so their neighbours' counts and shares take in part of that weight.", "The remaining notes are on the crystal's structure and ground state.", "r²SCAN puts the magnetic metals Cr, Fe and Co too low in energy beside many of their compounds, so one that has been made can seem unstable, most of all where that element is among its competing phases.", "r²SCAN can give a metal moments that are too large, or that the real one lacks, and can choose the wrong order."], "caution": "The crystal's structure or ground state is in some doubt; see the notes after the results.", "values": {"filled_shells": {"Fe 3d": {"electrons_per_atom": 6.8, "centre_eV": -2.64, "lower_mark_eV": -4.7, "upper_mark_eV": -0.9}, "Co 3d": {"electrons_per_atom": 7.9, "centre_eV": -2.26, "lower_mark_eV": -4.2, "upper_mark_eV": -0.8}, "Al 3p": {"electrons_per_atom": 2.6, "centre_eV": -3.99, "lower_mark_eV": -7.1, "upper_mark_eV": -1.3}}, "states_at_the_fermi_level_per_eV_per_atom": 0.62, "mean_states_per_eV_per_atom_in_ranges_from_the_fermi_level": {"−1.5 to 0 eV": 0.98, "−0.3 to 0 eV": 0.68, "0 to 0.3 eV": 0.58, "0 to 1.5 eV": 0.53}, "shares_at_the_fermi_level_percent": {"Fe 3d": 48, "Co 3d": 31, "Al 3p": 8, "the rest": 12}, "states_at_the_fermi_level_per_eV_per_atom_of_its_element": {"Fe 3d": 0.6, "Co 3d": 0.76, "Al 3p": 0.21}}, "structure": {"cell": {"a": 2.944, "b": 3.955, "c": 4.052}, "sites": [["Fe", "1a", 0, 0, 0], ["Fe", "1f", 0.5, 0.5, 0], ["Co", "1d", 0.5, 0, 0.5], ["Al", "1g", 0, 0.5, 0.5]], "relaxed_in": "r²SCAN", "starting_structure": "a calculated one from the Alexandria database"}, "ground_state": {"method": "r²SCAN", "program": "our DFT code", "energy_above_hull_meV_per_atom": 80, "magnetic_order": "ferromagnetic"}, "notes_on_the_results": {"notes": ["Within 1.5 eV of the Fermi level the density of states, per eV and atom and averaged over about 0.1 eV, is highest (1.82) at −1.35 eV. Within 1.5 eV of the Fermi level it is lowest (0.40) at +0.70 eV.", "The remaining notes are on the crystal's structure and ground state.", "Another structure of this formula, one from OQMD in space group F-43m, lies 11 meV per atom below the crystal."]}, "run_times": {"this_property": ["Our DFT code, r²SCAN single point with density of states (4 atoms, 972 k-points, 5,984-point k-mesh for the density of states, spin-polarised): 22 s on 16 vCPUs (AMD EPYC)."]}}